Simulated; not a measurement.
{"formula": "Ca2Bi2Se5", "space_group": "P-3m1", "property": "Seebeck coefficient against doping and temperature", "of": {"carriers": "electrons"}, "method": {"name": "Boltzmann equation at a constant relaxation time, on HSE06's bands with spin–orbit coupling, as our own script fitted them to its levels and r²SCAN's", "program": "The DFT code and BoltzTraP2 26.3.1", "known_error": "In our tests on 16 doped crystals with gaps under 1 eV in r²SCAN, it missed 66 measured coefficients by 20 μV/K in the median, and nine in ten by under 70. Our checks add no k-points between the lines that a note describes, so a value can occasionally be off by several times what they show, above all where many bands cross near an edge, as in a supercell."}, "notes": ["Each mass is that of one parabolic band with as many electrons and the same conductivity or Seebeck coefficient. Those are of the electrons alone, and count the undoped crystal's own among them.", "The values without an axis are for grains of all orientations side by side.", "While one sign of carrier conducts, the coefficient depends on how the relaxation time changes with energy, and not on its length. The second set of values has scattering in proportion to the density of states, which in doped crystals missed measurements by more, nearly always falling short, and sometimes had the wrong sign.", "Doping only moves the Fermi level in the static crystal's bands, which is crude at 10²¹ per cm³. Phonon drag and polarons are left out, and whether the crystal can be so doped or so heated isn't calculated.", "The remaining notes are on the crystal's structure and ground state.", "The ground state's two gaps alone don't show whether spin–orbit coupling has inverted the bands.", "Without spin–orbit coupling, the gap in r²SCAN+rVV10 of a compound of Pb, Bi or Po can be far wider than the real one, as it is in PbTe and Bi₂Te₃.", "With spin–orbit coupling a gap in r²SCAN+rVV10 is usually too narrow, unless the bands are inverted, so it needn't be nearer the real one than the gap without."], "caution": "Some of these results are doubtful; see the notes after them.", "structure": {"cell": {"a": 4.163, "c": 16.638}, "sites": [["Ca", "2d", "1/3", "2/3", 0.1027], ["Bi", "2c", 0, 0, 0.3227], ["Se", "1a", 0, 0, 0], ["Se", "2d", "1/3", "2/3", 0.4147], ["Se", "2d", "1/3", "2/3", 0.7955]], "relaxed_in": "r²SCAN+rVV10", "starting_structure": "a calculated one, made by putting other elements into a structure from the Materials Project or the Crystallography Open Database and relaxing it with the learned potential PET-OMat"}, "values": {"net_doping_per_cm3": [1e+18, 1e+19, 1e+20, 1e+21], "seebeck_coefficient_microvolt_per_K": {"300 K": [-333, -156, -57, null], "600 K": [-445, -256, -114, null], "900 K": [-405, -325, -162, null]}, "seebeck_coefficient_with_scattering_by_density_of_states_microvolt_per_K": {"300 K": [-269, -90, -18, null], "600 K": [-364, -174, -45, null], "900 K": [-369, -236, -83, null]}, "seebeck_coefficient_by_axis_microvolt_per_K": {"a": {"300 K": [-336, -160, -61, null], "600 K": [-452, -263, -118, null], "900 K": [-409, -331, -166, null]}, "c": {"300 K": [-316, -128, 70, null], "600 K": [-381, -184, 2, null], "900 K": [-346, -229, -47, null]}}, "conductivity_over_relaxation_time_1e18_per_ohm_m_s": {"300 K": [0.091, 0.81, 4.5, null], "600 K": [0.064, 0.6, 4.3, null], "900 K": [0.066, 0.49, 4.0, null]}, "conductivity_over_relaxation_time_by_axis_1e18_per_ohm_m_s": {"a": {"300 K": [0.12, 1.1, 6.5, null], "600 K": [0.087, 0.82, 6.2, null], "900 K": [0.093, 0.69, 5.9, null]}, "c": {"300 K": [0.036, 0.3, 0.43, null], "600 K": [0.019, 0.16, 0.47, null], "900 K": [0.013, 0.093, 0.4, null]}}, "undoped_seebeck_coefficient_microvolt_per_K": {"600 K": -207, "900 K": -160}, "undoped_seebeck_coefficient_with_scattering_by_density_of_states_microvolt_per_K": {"600 K": -402, "900 K": -267}, "undoped_seebeck_coefficient_by_axis_microvolt_per_K": {"a": {"600 K": -200, "900 K": -158}, "c": {"600 K": -280, "900 K": -193}}, "undoped_conductivity_over_relaxation_time_1e18_per_ohm_m_s": {"600 K": 0.0022, "900 K": 0.038}, "undoped_conductivity_over_relaxation_time_by_axis_1e18_per_ohm_m_s": {"a": {"600 K": 0.003, "900 K": 0.054}, "c": {"600 K": 0.0006, "900 K": 0.0071}}, "undoped_carriers_of_each_sign_per_cm3": {"600 K": 2.2e+16, "900 K": 4.9e+17}, "fermi_level_above_the_conduction_band_bottom_eV": {"300 K": [-0.03, 0.04, 0.18, null], "600 K": [-0.14, -0.01, 0.16, null], "900 K": [-0.26, -0.09, 0.13, null]}, "conductivity_mass_in_electron_masses": {"300 K": [0.31, 0.35, 0.63, null], "600 K": [0.44, 0.47, 0.65, null], "900 K": [0.56, 0.58, 0.7, null]}, "seebeck_mass_in_electron_masses": {"300 K": [0.29, 0.3, 0.41, null], "600 K": [0.34, 0.36, 0.46, null], "900 K": [0.41, 0.42, 0.49, null]}, "highest_power_factor_over_relaxation_time_1e10_W_per_m_K2_s": {"300 K": 2.0, "600 K": 6.2, "900 K": 12}, "doping_at_that_power_factor_per_cm3": {"300 K": 1e+19, "600 K": 3e+20, "900 K": 3e+20}, "seebeck_coefficient_at_that_power_factor_microvolt_per_K": {"300 K": -143, "600 K": -76, "900 K": -112}, "with_a_coefficient_of_at_least_100_microvolt_per_K": {"highest_power_factor_over_relaxation_time_1e10_W_per_m_K2_s": {"600 K": 5.8}, "doping_at_that_power_factor_per_cm3": {"600 K": 1e+20}, "seebeck_coefficient_at_that_power_factor_microvolt_per_K": {"600 K": -101}}, "gap_of_these_bands_eV": 0.72}, "ground_state": {"method": "r²SCAN+rVV10", "program": "dft", "energy_above_hull_meV_per_atom": 15, "magnetic_order": "none"}, "notes_on_the_results": {"notes": ["The bands are r²SCAN's, corrected by a fit to HSE06's own levels at 34 k-points. Near the edges the fit misses a point that is left out of it by about 1 meV, on average.", "The bands have a gap of 0.72 eV, against a gap of 0.53 eV in r²SCAN with spin–orbit coupling. HSE06 was made self-consistent on a thin k-mesh, which can widen a narrow gap by about 0.05 eV.", "The sums count the calculated bands' states within 1.2 eV of the band edges, with BoltzTraP2's limit on the Fermi function's argument (fd._FD_XMAX) set to 60. For the second set, our script finds the mean squared velocity at each energy in bins of 0.005 meV, on up to eight randomly shifted k-meshes.", "BoltzTraP2 interpolated the bands from 355 k-points that symmetry leaves distinct, and misses further points near the edges by about 1 meV. The crystal's lattice planes lie up to 16.6 Å apart, so each k-point near a band edge was put on a line of 16 across the zone, at right angles to those planes. As a check, the sums were repeated with lines of half as many, and with a Fourier series that is smoother from one line to the next, each time with other random shifts. That changes the given tables of Seebeck coefficients and conductivities by 1% or less, with a coefficient's size taken as at least 86 μV/K and at most 500.", "The undoped crystal's own electrons and holes change the coefficient by 10 μV/K or more up to 10¹⁸ per cm³ at 900 K, and the second set's often at heavier doping and lower temperature too. Those values hang on the gap, and on giving electrons and holes the same relaxation time.", "The undoped values hang on the gap, and the coefficient above all on the assumption that electrons and holes have the same relaxation time. At 600 K they hold only for a perfect crystal, since a real one's defects can outnumber so few carriers. At 300 K so few carriers cross the gap that they aren't given.", "A null Seebeck coefficient at one doping is where the Fermi level would lie over 0.5 eV beyond the gap, which wasn't calculated.", "The highest power factor is sought among the dopings of 10¹⁷ to 10²¹ per cm³ that give the coefficient the carriers' own sign, and leave the Fermi level within 0.5 eV of the gap. At 600 K its coefficient is under 100 μV/K in size, so the carriers' own conduction of heat would leave a poor thermoelectric."]}, "run_times": {"this_property": ["r²SCAN single point, 2 runs (9 atoms): 6 s (36 k-points) and 13 s (225 k-points) on 4 vCPUs (AMD EPYC).", "r²SCAN single point with band energies, 2 runs (9 atoms, 36 k-points): 7 s (bands at 5 k-points) and 18 s (bands at 59 k-points) on 4 vCPUs (AMD EPYC).", "r²SCAN+SOC single point with band energies, 3 runs (9 atoms, 36 k-points): from 12 s (bands at 27 k-points) to 20 s (bands at 32 k-points) on 16 vCPUs (AMD EPYC), summing to 46 s.", "r²SCAN+SOC single point with band energies (9 atoms, 36 k-points, bands at 4 k-points): 12 s on 4 vCPUs (AMD EPYC).", "Gaussian-process model of a hybrid's correction to the bands, 3 runs: 1 to 2 s each on 4 vCPUs (AMD EPYC), summing to 5 s.", "HSE06+SOC single point with band energies, 2 runs (9 atoms, 16 k-points, light settings): 2.2 min (bands at 12 k-points) and 3.3 min (bands at 18 k-points) on 16 vCPUs (AMD EPYC).", "r²SCAN+SOC single point with band energies, 3 runs (9 atoms, 36 k-points): from 22 s to 38 s (both of those: bands at 102 k-points) on 16 vCPUs (Intel Xeon), summing to 84 s.", "BoltzTraP2, band interpolation and Boltzmann transport, 3 runs (9 atoms, 6 bands): from 11 s (187 irreducible k-points) to 22 s (355 irreducible k-points) on 4 vCPUs (AMD EPYC), summing to 54 s.", "Together these used 2.2 vCPU-hours."]}}